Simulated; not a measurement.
{"formula": "CeSb2", "space_group": "Cmce", "property": "orbital make-up of the electronic states", "method": {"name": "r²SCAN+rVV10, with Löwdin's projections of the states", "program": "our DFT code", "known_error": "In our tests on 61 crystals, our DFT code and VASP agreed within 0.05 eV on a centre and 1 point on a share nine times in ten, but another choice of orbitals often changes a share by 10 to 60% of itself, and typically moves a centre by 0.1 eV, or by 0.3 for an early metal's d and 0.7 for a metal's p."}, "notes": ["Our DFT code projects the states on free atoms' orbitals, made orthogonal by Löwdin's method, and our own script averages over energy, so counts and shares are approximate.", "A shell's centre is the mean energy of the middle 80% of its filled states, over all its element's atoms, and its marks are the means around their 10% and 90% points. Its count includes its share of the bonds, so a formally empty shell has one too.", "Energies are from the Fermi level, and states are counted down to −12 eV, or −17 for Ce 5d, Sb 5s and Sb 5p. A shell may have gaps between its marks, so its centre is a mean and needn't be a level. Weight in a distant band can pull a mark far out, and the centre too.", "Densities of states are of both spins, and are converged to about 5%, except beside narrow peaks and in dips. Those at the Fermi level are averaged over about 0.1 eV, so beside a steep edge they take in its tail.", "The rest of the states lies in shells that aren't named, such as most elements' outer s, or in no orbital, as between the atoms. Most metals' empty p shells aren't projected on, so their neighbours' counts and shares take in part of that weight.", "The d shell of Ce is wide enough to take in part of the neighbours' states, so its weight in the filled states and at the Fermi level can be too high.", "These states are calculated without spin–orbit coupling, which would split Ce 4f and Sb 5p.", "The remaining notes are on the crystal's structure and ground state.", "r²SCAN leaves the 4f electron of trivalent Ce at the Fermi level, which can make an insulator a metal. A partly filled 4f shell has several states in r²SCAN, and a calculation can end in one that is up to 0.1 eV per atom above the lowest.", "r²SCAN+rVV10 can give a metal moments that are too large, or that the real one lacks, and can choose the wrong order."], "caution": "The crystal's structure or ground state is in some doubt; see the notes after the results.", "structure": {"cell": {"a": 6.28, "b": 6.157, "c": 18.177}, "sites": [["Ce", "8f", 0, 0.1376, 0.1103], ["Sb", "8e", 0.25, 0.3746, 0.25], ["Sb", "8f", 0, 0.133, 0.4362]], "relaxed_in": "r²SCAN+rVV10", "starting_structure": "a calculated one from the Materials Project"}, "values": {"filled_shells": {"Ce 5d": {"electrons_per_atom": 2.2, "centre_eV": -2.49, "lower_mark_eV": null, "upper_mark_eV": -0.7}, "Ce 4f": {"electrons_per_atom": 1.1, "centre_eV": -0.35, "lower_mark_eV": -1.4, "upper_mark_eV": -0.1}, "Sb 5s": {"electrons_per_atom": 1.6, "centre_eV": -9.02, "lower_mark_eV": -10.7, "upper_mark_eV": -5.7}, "Sb 5p": {"electrons_per_atom": 3.4, "centre_eV": -2.37, "lower_mark_eV": -5.3, "upper_mark_eV": -0.8}}, "states_at_the_fermi_level_per_eV_per_atom": 0.57, "mean_states_per_eV_per_atom_in_ranges_from_the_fermi_level": {"−1.5 to 0 eV": 0.86, "−0.3 to 0 eV": 1.04, "0 to 0.3 eV": 0.37, "0 to 1.5 eV": 1.83}, "shares_at_the_fermi_level_percent": {"Ce 4f": 66, "Sb 5p": 23, "Ce 5d": 8, "Sb 5s": 2, "the rest": 1}, "states_at_the_fermi_level_per_eV_per_atom_of_its_element": {"Ce 5d": 0.14, "Ce 4f": 1.11, "Sb 5s": 0.02, "Sb 5p": 0.19}}, "ground_state": {"method": "r²SCAN+rVV10", "program": "our DFT code", "energy_above_hull_meV_per_atom": 0, "magnetic_order": "ferromagnetic", "kind_of_order_is_decided_in_this_method": false}, "notes_on_the_results": {"notes": ["Part of Ce 5d lies far down, among the s bands, which pull its lower mark down to −8.3 eV, so that isn't given as a value.", "Within 1.5 eV of the Fermi level the density of states, per eV and atom and averaged over about 0.1 eV, is highest (6.12) at the upper end of that range. Within 1.5 eV of the Fermi level it is lowest (0.32) at +0.30 eV.", "The remaining notes are on the crystal's structure and ground state.", "Only estimates put some other structures of this formula higher, so one may still be lower. They rest partly on a stored DFT result in our DFT code's r²SCAN, shifted by a fit to the scale of our DFT code's r²SCAN+rVV10, and partly on structures that a learned potential relaxed, and DFT didn't.", "The magnetic order is undecided, since the lowest states are too close to rank with confidence.", "A distortion to a lower symmetry shifts atoms by up to 0.01 Å, which is averaged out in the structure that is given."]}, "run_times": {"this_property": ["Our DFT code, r²SCAN+rVV10 single point with density of states, with its SCF unconverged (24 atoms, 96 k-points, 480-point k-mesh for the density of states, spin-polarised): 26 min on 16 vCPUs (AMD EPYC).", "Our DFT code, r²SCAN+rVV10 single point with density of states (24 atoms, 96 k-points, 480-point k-mesh for the density of states, spin-polarised): 38 min on 32 vCPUs (Intel Xeon).", "Together these used 27 vCPU-hours."]}}